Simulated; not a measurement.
{"formula": "CrO2", "space_group": "P4_2/mnm", "property": "sound speeds, the Debye temperature, and rough estimates of the thermal conductivity", "method": {"name": "Christoffel's equation for sound, starting from the crystal as relaxed in revPBE+D3", "program": "dft", "run_in": "revPBE+D3", "by_quantity": ["Debye temperature, longitudinal speed of sound, transverse speed of sound: revPBE+D3, from the elastic constants"], "in_general": "The elastic constants, from strained cells in the ground state's own method, give the speeds and the Debye temperature. Cahill's model gives the conductivity of a glass, and Slack's formula a rough one for the crystal, with no scattering calculated and the anharmonicity guessed from Poisson's ratio. In our test on 51 measured crystals, with r²SCAN's elastic constants, Slack's was typically off by a factor of 2.6, either way. The ground state's own program gives the stresses. Our own scripts fit the elastic constants to them, and apply the published formulas.", "caveats": ["The ground state's runs didn't search the filling of the open d or f shell, so a state of lower energy, perhaps with a gap, may have been missed."]}, "structure": {"cell": {"a": 4.424, "c": 2.919}, "sites": [["Cr", "2a", 0, 0, 0], ["O", "4f", 0.3031, 0.3031, 0]], "relaxed_in": "revPBE+D3", "starting_structure": "a measured one from the Crystallography Open Database"}, "values": {"longitudinal_sound_speed_of_a_polycrystal_in_km/s": 8.92, "shear_sound_speed_of_a_polycrystal_in_km/s": 4.84, "Debye_mean_of_the_sound_speeds_in_km/s": 5.28, "highest_sound_speed_in_any_direction_in_km/s": 9.98, "lowest_sound_speed_in_any_direction_in_km/s": 2.8, "acoustic_impedance_of_a_polycrystal_in_MRayl": 43.6, "Debye_temperature_from_the_elastic_constants_in_K": 742, "least_lattice_thermal_conductivity_at_300_K_by_Cahill's_model_in_W/(m_K)": 1.59, "lattice_thermal_conductivity_at_300_K_by_Slack's_formula_in_W/(m_K)": null}, "notes_on_the_results": {"notes": ["Sound, from the elastic constants by the DFT code's revPBE+D3: in a polycrystal 8.92 km/s lengthwise and 4.84 in shear, from a bulk modulus of 237 GPa, a shear modulus of 114 GPa and a density of 4.88 g/cm³. Its acoustic impedance is 43.6 MRayl.", "The three waves' speeds in km/s are 7.76, 6.87 and 5.25 along a; 9.81, 5.25 and 5.25 along c. Over all directions they range from 2.80 to 9.98.", "Debye temperature: 742 K, from a mean speed of 5.28 km/s, which is over the single crystal's directions and weights the slowest waves most.", "Cahill's model gives 1.59 W/(m K) at 300 K for the conductivity that its lattice would have as a glass, which is roughly the least that it could have.", "In revPBE+D3 it is a metal, whose electrons carry and scatter heat, so Slack's estimate is left out."]}, "run_times": {"this_calculation": ["revPBE+D3 relaxation in a fixed cell for the elastic constants, 5 runs (6 atoms, 5,175 k-points, spin-polarised): from 13 s (3 steps) to 3.1 min (5 steps) on 16 vCPUs, summing to 7.1 min."]}}